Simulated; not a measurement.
{"formula": "Fe(SO4)F", "space_group": "C2/c", "property": "electric field gradients and quadrupole couplings", "method": {"name": "r²SCAN+U (U = 2.5 eV on Fe)", "program": "dft", "known_error": "In our tests on 74 crystals, none a known magnet or with a U, 83 quadrupole couplings lay typically 10% from the measured ones, but small ones can be far off, and in four salts with nearly degenerate d orbitals Fe's Mössbauer splittings were mostly 1.6 to 3 times too large."}, "notes": ["The gradients are for atoms at rest. Vzz is the tensor's principal value of largest size. A coupling is the size of eQVzz/h, for the isotope's tabulated quadrupole moment Q (Stone, IAEA, INDC(NDS)-0833, 2021). A site's number counts its element's sites in the structure's order.", "The gradients are those of the magnetic state, whose order, uneven filling of the orbitals or slight distortion can give a site a gradient or an asymmetry that the structure's symmetry forbids. Where it makes a site's atoms differ, the largest is given. An NQR line leaves out the hyperfine field of that order, which would split it.", "The remaining notes are on the crystal's structure and ground state.", "In our tests on oxides, the gap in r²SCAN with a U missed measured ones by 0.5 eV on average, and was about as often too wide as too narrow.", "r²SCAN+U can choose the wrong magnetic order, or give one to a crystal that really has none."], "caution": "Some of these results are doubtful; see the notes after them.", "structure": {"cell": {"a": 7.345, "b": 7.091, "c": 7.334, "beta": 119.65}, "sites": [["Fe", "4c", 0.25, 0.25, 0], ["S", "4e", 0, 0.1352, 0.25], ["O", "8f", 0.0976, 0.2592, 0.162], ["O", "8f", 0.1615, 0.0174, 0.4187], ["F", "4e", 0, 0.6665, 0.25]], "relaxed_in": "r²SCAN+U (U = 2.5 eV on Fe)", "starting_structure": "a calculated one from the Materials Project"}, "values": {"sites": {"Fe": {"Vzz_1e21_V_per_m2": 2.16, "asymmetry": 0.45}, "S": {"Vzz_1e21_V_per_m2": -1.08, "asymmetry": 0.86, "isotope": "33S", "quadrupole_coupling_size_MHz": 1.8, "highest_NQR_line_MHz": 1.01}, "O1": {"Vzz_1e21_V_per_m2": 14.5, "asymmetry": 0.13, "Vzz_axis": "towards a neighbouring S", "isotope": "17O", "quadrupole_coupling_size_MHz": 8.98, "highest_NQR_line_MHz": 2.69}, "O2": {"Vzz_1e21_V_per_m2": 14.4, "asymmetry": 0.12, "Vzz_axis": "towards a neighbouring S", "isotope": "17O", "quadrupole_coupling_size_MHz": 8.89, "highest_NQR_line_MHz": 2.66}, "F": {"Vzz_1e21_V_per_m2": 11.4, "asymmetry": 0.22}}}, "ground_state": {"method": "r²SCAN+U", "program": "dft", "energy_above_hull_meV_per_atom": 0, "magnetic_order": "antiferromagnetic"}, "notes_on_the_results": {"notes": ["By Löwdin's projections, O1's p orbital along the axis of Vzz holds 1.46 electrons, and the two across it 1.79 each on average; O2's p orbital along the axis of Vzz holds 1.47 electrons, and the two across it 1.79 each on average. These counts move charge from anions to cations, so they compare only between sites with like neighbours, and to about 0.03 electron. They can explain a change of tens of percent in a gradient, but no smaller one.", "Where the asymmetry is near 1, Vzz's sign and axis say little."]}, "run_times": {"this_property": ["r²SCAN+U single point with electric field gradients (28 atoms, 120 k-points, spin-polarised): 15 s on 16 vCPUs (AMD EPYC).", "r²SCAN+U single point (28 atoms, 120 k-points, spin-polarised): 49 s on 16 vCPUs (AMD EPYC).", "Together these used 17 vCPU-minutes."]}}